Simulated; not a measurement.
{"formula": "SrHfN2", "space_group": "R-3m", "property": "point defect", "of": {"defect": "Li on Sr's site"}, "method": {"name": "HSE06 supercell at one k-point, with the atoms held where r²SCAN left them after a search in PBEsol, and corrected for its size", "program": "VASP 6.6.1, with our DFT code for the band gap and the permittivities, and pydefect 0.10.1 for the correction", "known_error": "Only two deep acceptors' levels were checked, which were 0.06 and 0.13 eV deeper than measured."}, "notes": ["Charges from +3 to −1 were calculated, in a supercell of 64 atoms whose images lie 9.7 Å apart. There, at one mean-value k-point, away from Γ, VASP relaxed 17 defect structures with PBEsol, and then, with r²SCAN, the best at each charge that the defect held. A relaxation stops, often at its first step in the second functional, once it is predicted to gain under 4 meV more in the first or 8 meV in the second, and that gain is counted. One that runs out of steps may have up to 50 meV left. The size correction (after Kumagai and Oba) uses a static permittivity of 39 to 143 by axis.", "Each charge's spin was chosen at a k-point that splits degenerate levels, and in PBEsol unless another came close there, so a higher one may be the true one. Only the nearest neighbours are listed, so longer bonds may be left out.", "The remaining notes are on the crystal's structure and ground state.", "A real form can lie above another if it is made at high pressure or temperature. DFT can also misrank two forms, as r²SCAN puts rutile above anatase, and hcp Co above bcc."], "caution": "Some of these results are doubtful; see the notes after them.", "structure": {"cell": {"a": 3.341, "c": 17.712}, "sites": [["Sr", "3a", 0, 0, 0], ["Hf", "3b", 0, 0, 0.5], ["N", "6c", 0, 0, 0.2328]], "relaxed_in": "r²SCAN", "starting_structure": "a calculated one from the Materials Project"}, "values": {"host_band_gap_eV": 1.19}, "ground_state": {"method": "r²SCAN", "program": "our DFT code", "energy_above_hull_meV_per_atom": 17, "magnetic_order": "none"}, "notes_on_the_results": {"notes": ["VASP then ran HSE06 on four of the defect's structures and on the perfect cell, with the atoms held. Those are the states that were stable in r²SCAN or might become so, and the hybrid hasn't tested any other charge. The valence-band top is the perfect cell's highest level, moved by r²SCAN's step from its k-point to the true top, and the gap of 1.2 eV is HSE06's by our DFT code. These values leave out spin–orbit coupling, which narrows the ground state's gap by 0.04 eV.", "As the Fermi level rises through the gap, the defect's charge goes from +3 to −1. (+3/−1) lies 0.32 eV above the valence-band top and 0.87 eV below the conduction-band bottom. It takes more than one electron at once (negative U), and there the charge +2 lies 0.30 eV higher, +1 lies 1.01 eV higher and 0 lies 0.32 eV higher by a hydrogen-like estimate.", "Counting from the valence-band top, the study from r²SCAN's energies, in the same gap, has (+3/−1) at 0.24 eV.", "At a charge of −1, it has 3 N at 2.10 Å, where Sr had 6 N at 2.63 Å (of which 3 N are now 3.37 Å away), and lies 0.9 Å off the site. At a charge of +3, with two unpaired electrons and 80% of the atoms' spin on two N, it has 5 N at 2.08 to 2.24 Å, where Sr had 6 N at 2.63 Å (of which 1 N is now 3.45 Å away), and lies 0.8 Å off the site, and 2 N atoms have moved 1.2 Å towards the defect's site, and two N have formed a bond of 1.30 Å.", "At a charge of +3, HSE06 leaves a force of 1.7 eV/Å, net of any in the perfect cell, on an atom, so that state might gain up to some tenths of an eV by relaxing.", "The remaining notes are on the crystal's structure and ground state.", "The crystal lies 17 meV per atom above another structure of this formula, one from the Materials Project in space group P4/nmm.", "At its size, the gap in r²SCAN is typically 20 to 40% too narrow, by our tests, and can be under half the real one."]}, "run_times": {"this_property": ["Our DFT code, r²SCAN single point (4 atoms, 196 k-points): 7 s on 4 vCPUs (Intel Xeon).", "Our DFT code, HSE06 single point (4 atoms, 256 k-points): 21 s on 16 vCPUs (AMD EPYC).", "Our DFT code, r²SCAN single point with band energies (4 atoms, 432 k-points, bands at 4 k-points): 10 s on 4 vCPUs (Intel Xeon).", "Our DFT code, r²SCAN DFPT Γ-point phonons, permittivity and Born charges with their ground state (4 atoms, 400 k-points, 1,350-point k-mesh for the density and further k-points of its own for the field's response): 3.5 min on 4 vCPUs (AMD EPYC).", "pydefect, finite-size charge corrections, 27 runs: 2 to 4 s each on 4 vCPUs, summing to 62 s.", "Its runs, timed or not, include those on the perfect crystal, and the semilocal search for the defect's structures."]}}